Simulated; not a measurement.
{"film": "amorphous In–Ga oxide (In:Ga = 1:1)", "defect": "one added H", "method": "Plane-wave PAW DFT in VASP 6.6.1, with the potentials In_d, Ga_d_GW, Zn, O and H, at 450 eV, in a periodic amorphous cell of about 72 metal atoms, made self-consistent at the one k-point (¼, ¼, ¼). Each run begins with a rough one in PBEsol, which in a charged cell gives a BRMIX warning, as it starts from neutral atoms. Every run is a single point at a structure that r²SCAN relaxed in our DFT code, in a cell that a learned potential had quenched. A defect's structure is a minimum from a search about one site. It needn't be the lowest there, nor its charge the stable one. The cell has one defect for about 100 O, and a uniform background cancels any charge. Its O are matched to the perfect film's by the least movement, which also names any vacant site, and a distance from the defect is from the nearest of that site and its H. r²SCAN and LAK are meta-GGAs, and HSE06 is a screened hybrid. A shift is a core electron's binding energy, as XPS sees it, less its element's mean in the perfect cell. An initial-state shift has no hole, and is that of the depth of r²SCAN's 1s level, for the metals too. A shift with the hole comes from the cost in total energy of taking an electron from one atom's O 1s, In 3d, Ga 2p or Zn 2p shell and out of the cell, while the valence electrons relax, without spin, and the atoms and the other core electrons are held. That cost less the 1s level's depth is set against its mean over eight O, or two atoms of that metal, drawn at random from the perfect cell, and the difference is added to the initial-state shift. A defect's cell is aligned with the perfect one on the levels of the half of the atoms that lie furthest from the defect. The atoms described are any hydroxyl's O, the nearest metal to any H on metal and, where electrons are trapped, the nearby metal or pair of metals whose spheres gain most s electrons in r²SCAN. Beside an H, those must also match the metals that hold the electrons in our DFT code. If that leaves no O or no metal, the most changed one is added, which is that within 4 Å whose 1s level the defect moves most, up or down. In, Ga and Zn count as bonded to O within 2.65, 2.35 and 2.5 Å, and to H within 2.45, 2.2 and 2.25, and H to O within 1.3.", "film's_making": "The film is modelled by 8 cubic, periodic and stoichiometric cells of 180 atoms, with no surface and no hydrogen of their own. A learned potential cooled each from a melt, at 10 K/ps from 1,900 to 700 K, at no pressure. r²SCAN relaxed the cells to zero pressure, though a cube keeps a shear stress of about 1 GPa, and aged them: it put a vacancy (neutral, and +2) or a proton at each O, or a hydride beside each metal atom, relaxed, undid that and relaxed again, and kept any form that was over 0.04 eV lower with no O–O or metal–metal bond. A wider search can still find lower ones. A sputtered or ALD film isn't made so, and its structure may differ.", "known_errors": "An initial-state shift can have the wrong sign beside a defect: in our first 450 or so defects, r²SCAN's hole added 0.4 to 1.0 eV at a hydroxyl, and took 0.3 to 1.0 eV from a metal with trapped electrons, 0.2 ± 0.1 from a hydride's metal and 0.1 ± 0.2 from an O beside a vacancy. Beside a charged defect that was alone, with no free carriers, the shifts would be roughly 0.2 eV higher for each positive charge and lower for each negative one, which can be 100% of them, and that isn't added. The few drawn atoms leave the zero of the shifts with a hole unsure by about 0.04 eV, or 8% of a shift of 0.5 eV. In five defects' cells, a cutoff of 600 eV or four k-points moved r²SCAN's shifts by at most 0.01 eV, or 2% of their mean size. Between gases, such shifts were within about 5% of those of PySCF with all electrons, though each metal had only two or three gases. No larger cell was tried, and no second code has repeated a film.", "lab_check": "Against hydroxyls' measured O 1s shifts in eight crystalline hydroxides and oxyhydroxides, r²SCAN's were 14% (0.16 eV) off on average, mostly too small, which passes our bar of 25%. LAK's and HSE06's were 12% off. In amorphous InGaZnO₄, ZnGa₂O₄ and ZnAl₂O₄, seven separations of O 1s from a metal's line, less the same in that metal's own oxide, were 92% (0.23 eV) off in r²SCAN, which misses that bar, though the sources themselves scatter by 0.1 to 0.3 eV. The shifts of metal–metal bonds in GaSe and InSe had the right sign and were 33% too small, but are too few for a test. No shift at a vacancy or a hydride was checked.", "series": "XPS shifts: added H atoms in amorphous In–Ga oxide (In:Ga = 1:1)", "cell": {"name": "cell 6, site 76", "atoms_with_no_defect": "In36 Ga36 O108", "side_Å": 13.23, "film's_density_g/cm³": 6.02}, "charge": "+1", "hydrogen_is": "a hydroxyl", "atoms_within_4_Å_of_the_defect_or_described_below,_by_their_numbers_in_this_cell,_xyz_in_Å": "H 180: 0.00 0.00 0.00; O 84: -0.55 -0.43 -0.67; O 76: -0.31 2.35 -0.31; In 27: -1.56 1.12 -1.62; O 132: 1.87 0.06 1.67; Ga 52: -1.44 -2.06 -0.25; O 81: 0.48 -2.57 0.41; O 116: 2.41 -0.12 -1.10; Ga 37: 1.96 -1.82 -0.49; Ga 41: 0.67 0.64 2.92; Ga 53: 2.93 0.89 0.36; O 176: -0.41 2.12 2.66; O 111: -0.30 -0.81 3.36; O 103: -3.17 -1.44 -0.51; O 152: -1.85 -2.69 1.56; O 82: -3.12 0.08 1.90; In 7: 0.11 -2.69 2.48; Ga 40: -0.72 3.50 1.11; O 149: -3.41 1.42 -0.77; O 171: -1.13 -3.21 -1.66; O 148: -0.73 2.48 -2.95; O 155: 2.95 2.61 -0.18; O 170: 1.92 -2.88 -1.96; O 85: -2.45 -0.11 -3.14", "about_this_form": ["The film doesn't go back once this defect is undone, so its changes include a lasting rearrangement."], "atoms": [{"line": "O 1s of atom 84", "is": "a hydroxyl's O", "neighbours_(and_how_many_O_each_metal_has)": "Ga at 1.90 Å (5 O), In at 2.08 Å (5 O); H at 0.966 Å", "from_the_defect_Å": 0.97, "in_the_perfect_film": "Ga at 1.89 Å (5 O), Ga at 1.89 Å (4 O), In at 2.10 Å (5 O)", "moved_from_there_Å": 0.8, "initial-state_shift_in_r²SCAN_eV": 0.9, "of_which_the_change_from_the_perfect_film_eV": 0.71, "shift_with_the_hole_eV": {"r²SCAN": 1.76, "LAK": 1.87, "HSE06": 1.78}}, {"line": "Ga 2p of atom 41", "is": "the most changed metal within 4 Å", "neighbours": "O at 1.80, 1.82, 1.85 and 1.93 Å; nearest metal In at 3.00 Å", "from_the_defect_Å": 3.06, "in_the_perfect_film": "O at 1.85, 1.86, 1.88 and 1.89 Å; nearest metal In at 3.19 Å", "moved_from_there_Å": 1.39, "initial-state_shift_in_r²SCAN_eV": 0.59, "of_which_the_change_from_the_perfect_film_eV": 0.31, "shift_with_the_hole_eV": {"r²SCAN": 0.61, "LAK": 0.58, "HSE06": 0.65}}], "other_atoms_within_4_Å": {"columns": "the atom (and its neighbours), its distance from the defect in Å, its initial-state shift in r²SCAN, and the change in that from the perfect film, in eV", "rows": ["O 76 (InGa2) 2.39 -0.36 -0.02", "In 27 (5 O) 2.51 -0.04 -0.27", "O 132 (InGa2) 2.51 0.74 0.44", "Ga 52 (5 O) 2.52 -0.05 0.17", "O 81 (In2Ga2) 2.65 0.26 0.11", "O 116 (InGa2) 2.65 0.25 0.01", "Ga 37 (4 O) 2.72 0.02 -0.06", "Ga 53 (4 O) 3.09 0.19 0.17", "O 176 (In2Ga2) 3.42 0.82 0.14", "O 111 (In2Ga) 3.47 0.47 0.43", "O 103 (InGa2) 3.51 -0.61 0.04", "O 152 (In2Ga2) 3.62 0.59 0.16", "O 82 (InGa2) 3.65 0.13 0.08", "In 7 (5 O) 3.66 0.53 0.13", "Ga 40 (5 O) 3.75 0.06 0.14", "O 149 (InGa2) 3.78 0.23 0.01", "O 171 (In2Ga) 3.79 -0.15 0.04", "O 148 (In3Ga) 3.93 0.17 0.00", "O 155 (InGa2) 3.95 0.52 0.07", "O 170 (InGa2) 3.98 -0.48 -0.05", "O 85 (In2Ga) 3.99 0.14 -0.12"]}, "initial-state_shifts_in_r²SCAN_of_the_cell's_107_O_other_than_a_hydroxyl's": {"mean_change_from_the_perfect_film_of_the_15_within_4_Å_eV": 0.09, "greatest_eV": {"here": 1.16, "at_the_same_sites_in_the_perfect_film": 1.14}, "number_over_+0.8_eV": {"here": 4, "at_the_same_sites_in_the_perfect_film": 1}}, "rough_addition_to_the_shifts_beside_the_defect_if_it_were_alone,_with_no_background_or_free_carriers,_as_a_point_charge_in_the_film's_calculated_static_permittivity_eV": 0.2, "mean_seconds_for_one_hole_on_16_vCPUs,_with_the_last_two_starting_from_r²SCAN's_orbitals": {"the start in PBEsol": 278, "r²SCAN": 438, "LAK": 606, "HSE06": 2796}, "run_times": ["r²SCAN ground state, with core levels and field gradients, in VASP, 2 runs (180 to 181 atoms): 452 to 664 s each on 16 vCPUs (AMD EPYC).", "single points with a core hole in r²SCAN, then LAK, then HSE06, in VASP, 2 runs (181 atoms): 3,962 to 4,278 s each on 16 vCPUs (AMD EPYC, Intel Xeon).", "LAK ground state, with core levels and field gradients, in VASP (181 atoms): 853 s on 16 vCPUs (Intel Xeon).", "HSE06 ground state, with core levels and field gradients, in VASP (181 atoms): 4,440 s on 16 vCPUs (AMD EPYC)."]}